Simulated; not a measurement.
{"material": "amorphous Mg₀.₆Sr₀.₄O₀.₆₁N₀.₂₆ on GaN", "family": "amorphous insulators on GaN and silicon carbide", "design": {"channel": "GaN", "host": "Mg", "guest": "Sr", "share": 0.4, "nitrogen": 0.3}, "what": "one cell of amorphous Mg₀.₆Sr₀.₄O₀.₆₁N₀.₂₆", "formula": "Mg39Sr26N18O38", "method": "Quenched from the melt with the learned potential PET-MAD, which also gave the vibrations, and relaxed with its cell in r²SCAN (our DFT code). The gap with vibrations is from one snapshot, so its difference from the gap at rest is noisy. A gap is at Γ. It passes over one filled level for every 20 anions, and up to as many empty ones that are spread over fewer than ten atoms. The optical permittivity is from r²SCAN in VASP.", "check_against_measurements": {"summary": "Barriers for holes were compared with 18 photoemission values from three groups, mostly of simple oxides on GaN. A change of insulator within one group's values was 0.63 eV off, against 1.03 eV for predicting no change, but among the metal oxides alone it was hardly better than predicting no change. Barriers for electrons failed the same check (1.6 eV off, no better than no change), and oxynitrides, the interface's own dipole and the other properties are unchecked.", "properties": {"barrier for holes": {"bar": "missed, with an error in a change of 0.63 eV, where 0.5 was allowed and predicting no change gives 1.03", "least_change_taken_as_resolved": "0.65 eV"}}, "failed": {"barrier for electrons": "an error in a change of 1.63 eV, against a bar of 0.50 and 1.60 for predicting no change"}}, "known_limit": "Against 12 measured cases on GaN and SiC, ten of this method's conduction edges were within about 0.8 eV, as often high as low. MgO's was about 3 eV too low, and that of an oxide of Al and Ti 1.5 eV too high. So a change in the barrier for electrons between insulators was no better than predicting none.", "caveats": ["By our own rule, a cell is partly crystallised if its cations' strongest Bragg peak is over half a perfect crystal's. Glassy ones have 0.15 to 0.4 of it, and some lie between.", "The hybrid's gaps of these glasses can miss those of real films by about 2 eV either way. Silica's is 9.9 eV against a measured 8.9 (Afanas'ev and Stesmans, 2000), and MgO's barriers on GaN are 2.3 eV for holes and 0.1 for electrons, against a measured 1.2 and 2.8 (Supardan and colleagues, 2019)."], "quench_ps": 14.1, "partly_crystallised": false, "density_g_cm3": 3.607, "optical_permittivity_zz": 3.996, "gap_ev": {"r2scan": 1.287, "hse06": 1.93, "dielectric_dependent_pbe0": 2.629, "dielectric_dependent_pbe0_with_vibrations": 2.425}, "cations": {"Mg": {"anions_around": 3.949, "median_bond_angstrom": 2.059}, "Sr": {"anions_around": 5.077, "median_bond_angstrom": 2.556}}, "largest_force_left_ev_angstrom": 0.02, "structure_from_learned_potential": {"lattice_angstrom": [[12.333, 0.0, 0.0], [0.0, 12.333, 0.0], [0.0, 0.0, 12.333]], "sites_fractional": [["O", 0.7086, 0.8417, 0.6525], ["Sr", 0.9455, 0.3106, 0.7637], ["Sr", 0.4919, 0.321, 0.3633], ["Mg", 0.7798, 0.7904, 0.7861], ["Sr", 0.2865, 0.1126, 0.8881], ["Mg", 0.6011, 0.7269, 0.6894], ["Mg", 0.1845, 0.7274, 0.491], ["O", 0.184, 0.124, 0.3015], ["O", 0.2716, 0.3591, 0.0748], ["N", 0.5622, 0.7076, 0.3097], ["Mg", 0.4241, 0.0656, 0.4489], ["Mg", 0.7218, 0.2194, 0.9251], ["Sr", 0.1049, 0.8562, 0.7252], ["Mg", 0.447, 0.4428, 0.801], ["Sr", 0.0236, 0.5961, 0.6719], ["O", 0.0553, 0.2787, 0.1412], ["Mg", 0.5902, 0.9178, 0.9331], ["N", 0.0106, 0.5173, 0.113], ["Mg", 0.5974, 0.5798, 0.4161], ["Sr", 0.2442, 0.4823, 0.4859], ["O", 0.2909, 0.9902, 0.4963], ["Mg", 0.9719, 0.6786, 0.4367], ["Mg", 0.7803, 0.3199, 0.446], ["Sr", 0.9843, 0.1748, 0.3029], ["Mg", 0.4043, 0.8353, 0.878], ["Sr", 0.7454, 0.5224, 0.6286], ["Mg", 0.7141, 0.7618, 0.0274], ["Sr", 0.5762, 0.5527, 0.1302], ["N", 0.4848, 0.3708, 0.1696], ["O", 0.6794, 0.2076, 0.5079], ["Sr", 0.5327, 0.2675, 0.6472], ["O", 0.342, 0.5006, 0.6891], ["Mg", 0.8104, 0.0537, 0.822], ["N", 0.3277, 0.6274, 0.1862], ["O", 0.7594, 0.8698, 0.4089], ["O", 0.6067, 0.6547, 0.5536], ["O", 0.1954, 0.0338, 0.7244], ["Mg", 0.4676, 0.8455, 0.371], ["N", 0.4615, 0.9952, 0.8632], ["O", 0.7151, 0.3436, 0.0177], ["N", 0.7601, 0.6023, 0.0459], ["O", 0.277, 0.7323, 0.9099], ["Mg", 0.4766, 0.5513, 0.6052], ["Mg", 0.3682, 0.6466, 0.0219], ["Mg", 0.8858, 0.6347, 0.1483], ["Mg", 0.4081, 0.6328, 0.3344], ["O", 0.3274, 0.7565, 0.4093], ["Mg", 0.2163, 0.0083, 0.2024], ["Sr", 0.1218, 0.6401, 0.2263], ["O", 0.3652, 0.2072, 0.5278], ["Sr", 0.0282, 0.12, 0.0287], ["O", 0.699, 0.4586, 0.4246], ["Mg", 0.2986, 0.7934, 0.2455], ["O", 0.5021, 0.1281, 0.3223], ["Mg", 0.3255, 0.4455, 0.198], ["Mg", 0.9833, 0.1534, 0.5605], ["Sr", 0.8647, 0.3801, 0.1336], ["N", 0.7589, 0.9052, 0.9096], ["N", 0.9173, 0.3706, 0.3459], ["O", 0.0524, 0.9625, 0.9016], ["O", 0.0915, 0.4241, 0.6228], ["Sr", 0.8769, 0.9129, 0.5594], ["O", 0.9195, 0.0513, 0.1741], ["Mg", 0.2498, 0.1002, 0.5948], ["Mg", 0.5975, 0.2865, 0.0991], ["O", 0.6861, 0.6624, 0.803], ["Sr", 0.5826, 0.9882, 0.6895], ["O", 0.2551, 0.1023, 0.0856], ["N", 0.2273, 0.3648, 0.3161], ["O", 0.5702, 0.451, 0.6935], ["O", 0.6026, 0.1445, 0.0263], ["Mg", 0.8404, 0.5231, 0.3712], ["O", 0.8818, 0.4878, 0.7894], ["N", 0.913, 0.0847, 0.6941], ["N", 0.528, 0.777, 0.0021], ["Mg", 0.3136, 0.6503, 0.7605], ["Mg", 0.2281, 0.229, 0.4147], ["Sr", 0.3685, 0.8444, 0.5962], ["O", 0.9076, 0.5567, 0.5215], ["Mg", 0.5387, 0.6646, 0.8799], ["N", 0.4543, 0.7368, 0.7477], ["O", 0.1059, 0.2305, 0.8493], ["N", 0.1509, 0.8613, 0.2223], ["O", 0.8585, 0.1502, 0.9421], ["Sr", 0.9306, 0.6117, 0.9322], ["Mg", 0.7749, 0.1809, 0.6369], ["Mg", 0.6467, 0.8131, 0.5021], ["O", 0.6986, 0.8567, 0.1628], ["Mg", 0.2154, 0.2434, 0.1789], ["Mg", 0.9235, 0.868, 0.9268], ["Mg", 0.9805, 0.4048, 0.5077], ["Mg", 0.5245, 0.1516, 0.8763], ["O", 0.9396, 0.7652, 0.7954], ["O", 0.1173, 0.6088, 0.418], ["N", 0.6718, 0.1615, 0.7728], ["Sr", 0.937, 0.8719, 0.2367], ["Mg", 0.0656, 0.4015, 0.2549], ["Sr", 0.2315, 0.3215, 0.7048], ["N", 0.4143, 0.2795, 0.8448], ["Mg", 0.409, 0.3742, 0.0001], ["N", 0.5289, 0.9357, 0.4958], ["N", 0.4676, 0.5275, 0.9437], ["Sr", 0.116, 0.3937, 0.9921], ["Sr", 0.4488, 0.0777, 0.1447], ["O", 0.0417, 0.8052, 0.5176], ["Mg", 0.7255, 0.7624, 0.2946], ["Sr", 0.1233, 0.9642, 0.4169], ["O", 0.4171, 0.8998, 0.227], ["O", 0.2119, 0.7106, 0.6486], ["Sr", 0.1442, 0.828, 0.02], ["Mg", 0.5375, 0.8086, 0.1643], ["O", 0.948, 0.0518, 0.4451], ["O", 0.8799, 0.2941, 0.5766], ["Mg", 0.0551, 0.0845, 0.7852], ["Sr", 0.6965, 0.4842, 0.8874], ["Sr", 0.7595, 0.0282, 0.0823], ["O", 0.9552, 0.7754, 0.0551], ["O", 0.4452, 0.5192, 0.4452], ["Sr", 0.6689, 0.047, 0.3889], ["O", 0.1343, 0.1951, 0.5412], ["N", 0.8737, 0.6756, 0.3042]]}, "structure_after_r2scan": {"lattice_angstrom": [[12.332, -0.037, 0.2], [-0.037, 12.311, 0.085], [0.2, 0.085, 12.396]], "sites_fractional": [["O", 0.7099, 0.8405, 0.6508], ["Sr", 0.9497, 0.3167, 0.7552], ["Sr", 0.4988, 0.321, 0.3678], ["Mg", 0.7793, 0.7876, 0.7845], ["Sr", 0.2872, 0.1086, 0.8859], ["Mg", 0.6005, 0.7262, 0.6886], ["Mg", 0.186, 0.726, 0.4954], ["O", 0.1809, 0.1241, 0.2971], ["O", 0.2736, 0.3636, 0.0773], ["N", 0.5631, 0.7063, 0.3122], ["Mg", 0.428, 0.067, 0.4504], ["Mg", 0.7245, 0.2152, 0.9229], ["Sr", 0.1, 0.8639, 0.7202], ["Mg", 0.4457, 0.4418, 0.8052], ["Sr", 0.0219, 0.5998, 0.6672], ["O", 0.0539, 0.2812, 0.138], ["Mg", 0.5887, 0.9119, 0.9347], ["N", 0.0172, 0.5248, 0.1082], ["Mg", 0.5954, 0.5799, 0.419], ["Sr", 0.2417, 0.475, 0.4844], ["O", 0.2921, 0.9928, 0.4966], ["Mg", 0.9725, 0.6782, 0.4359], ["Mg", 0.7811, 0.3206, 0.4481], ["Sr", 0.9795, 0.1776, 0.2987], ["Mg", 0.4037, 0.8319, 0.88], ["Sr", 0.742, 0.5234, 0.6324], ["Mg", 0.717, 0.7584, 0.0275], ["Sr", 0.5719, 0.555, 0.1326], ["N", 0.4871, 0.3681, 0.1713], ["O", 0.6826, 0.2025, 0.509], ["Sr", 0.5334, 0.2665, 0.6523], ["O", 0.3371, 0.5014, 0.6993], ["Mg", 0.8086, 0.0481, 0.8183], ["N", 0.3326, 0.626, 0.1915], ["O", 0.7623, 0.87, 0.404], ["O", 0.6058, 0.6551, 0.554], ["O", 0.1966, 0.0402, 0.7233], ["Mg", 0.4697, 0.8456, 0.3726], ["N", 0.4621, 0.9909, 0.8651], ["O", 0.7234, 0.3375, 0.0169], ["N", 0.7646, 0.5973, 0.0513], ["O", 0.2772, 0.7265, 0.9163], ["Mg", 0.4721, 0.5512, 0.6083], ["Mg", 0.3701, 0.6438, 0.0261], ["Mg", 0.8921, 0.645, 0.1463], ["Mg", 0.4075, 0.6345, 0.3383], ["O", 0.3261, 0.7599, 0.4104], ["Mg", 0.2033, 0.0117, 0.1931], ["Sr", 0.1272, 0.6375, 0.2314], ["O", 0.368, 0.2111, 0.5255], ["Sr", 0.0222, 0.1256, 0.024], ["O", 0.6958, 0.4572, 0.4261], ["Mg", 0.3018, 0.7972, 0.244], ["O", 0.5083, 0.1298, 0.3233], ["Mg", 0.327, 0.4443, 0.201], ["Mg", 0.985, 0.1522, 0.556], ["Sr", 0.8578, 0.4005, 0.1351], ["N", 0.7565, 0.8999, 0.9071], ["N", 0.9166, 0.3751, 0.3453], ["O", 0.0522, 0.9634, 0.9002], ["O", 0.0874, 0.4231, 0.6247], ["Sr", 0.8776, 0.9126, 0.5554], ["O", 0.9118, 0.055, 0.1742], ["Mg", 0.2492, 0.1052, 0.5908], ["Mg", 0.6016, 0.284, 0.1], ["O", 0.6849, 0.6581, 0.7985], ["Sr", 0.5835, 0.9867, 0.6906], ["O", 0.252, 0.1068, 0.0808], ["N", 0.2189, 0.367, 0.3139], ["O", 0.5656, 0.4503, 0.692], ["O", 0.6011, 0.1426, 0.0273], ["Mg", 0.8388, 0.525, 0.3731], ["O", 0.8814, 0.4902, 0.7889], ["N", 0.9153, 0.0797, 0.6904], ["N", 0.5286, 0.7696, 0.0051], ["Mg", 0.3104, 0.6524, 0.7646], ["Mg", 0.2244, 0.2292, 0.4074], ["Sr", 0.3679, 0.8471, 0.5996], ["O", 0.9046, 0.5564, 0.5213], ["Mg", 0.5379, 0.6624, 0.8794], ["N", 0.4532, 0.7378, 0.7491], ["O", 0.103, 0.234, 0.8475], ["N", 0.1511, 0.8601, 0.2197], ["O", 0.8565, 0.1385, 0.9371], ["Sr", 0.932, 0.611, 0.9311], ["Mg", 0.7767, 0.1791, 0.6378], ["Mg", 0.648, 0.8135, 0.5012], ["O", 0.7011, 0.8508, 0.1613], ["Mg", 0.2121, 0.2455, 0.1743], ["Mg", 0.9216, 0.8693, 0.9231], ["Mg", 0.9806, 0.4075, 0.5049], ["Mg", 0.5255, 0.1479, 0.8798], ["O", 0.9397, 0.7651, 0.794], ["O", 0.1182, 0.6073, 0.4259], ["N", 0.6722, 0.1588, 0.7735], ["Sr", 0.9337, 0.8772, 0.2434], ["Mg", 0.063, 0.4019, 0.2491], ["Sr", 0.232, 0.3218, 0.7062], ["N", 0.4169, 0.2767, 0.8477], ["Mg", 0.4131, 0.3705, 0.0039], ["N", 0.5305, 0.9356, 0.4965], ["N", 0.4705, 0.5239, 0.9464], ["Sr", 0.1227, 0.3971, 0.9898], ["Sr", 0.4444, 0.0819, 0.151], ["O", 0.0412, 0.8033, 0.5178], ["Mg", 0.7261, 0.7592, 0.2937], ["Sr", 0.1299, 0.9622, 0.4141], ["O", 0.4249, 0.8996, 0.2291], ["O", 0.2103, 0.7147, 0.6532], ["Sr", 0.1388, 0.8245, 0.0189], ["Mg", 0.5406, 0.8061, 0.1657], ["O", 0.9554, 0.0499, 0.4405], ["O", 0.8803, 0.2932, 0.5744], ["Mg", 0.0535, 0.088, 0.7844], ["Sr", 0.6965, 0.4835, 0.8941], ["Sr", 0.7572, 0.0235, 0.079], ["O", 0.948, 0.78, 0.0537], ["O", 0.4416, 0.5197, 0.4501], ["Sr", 0.6732, 0.0476, 0.3866], ["O", 0.1349, 0.1988, 0.5387], ["N", 0.8768, 0.6761, 0.304]]}, "run_times": ["r²SCAN and HSE06 on the channel's crystal in our DFT code (4 atoms): 11 s on 16 vCPUs (Intel Xeon).", "melt, quench and vibrations of the glass with PET-MAD, 6 runs (121 atoms): 2,590 to 3,122 s each on 4 vCPUs (AMD EPYC).", "r²SCAN relaxation of the glass in our DFT code, 6 runs (121 atoms): 208 to 707 s each on 16 vCPUs (Intel Xeon).", "levels of the glass in our DFT code, once with HSE06 and twice with dielectric-dependent PBE0, 6 runs (121 atoms): 624 to 1,468 s each on 16 vCPUs (Intel Xeon).", "melt and quench of the insulator on the channel with PET-MAD, 10 runs (303 atoms): 765 to 2,216 s each on 16 vCPUs (AMD EPYC, Intel Xeon).", "r²SCAN relaxation of the stack in our DFT code, 10 runs (393 atoms): 577 to 1,870 s each on 16 vCPUs (Intel Xeon)."]}